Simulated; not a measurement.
{"formula": "MgCN2", "space_group": "P6_3/mmc", "property": "doping limits", "method": {"name": "r²SCAN supercells of the charged native defects, at one k-point, corrected for their size, and set against HSE06's band edges", "program": "VASP 6.6.1, with our DFT code for the band edges and the permittivity, and pydefect 0.10.1 for the correction", "known_error": "Where two crystals' limits differed by 0.75 eV or more, the one with the lower value had reached the higher measured carrier density in 26 of 26 p-type pairs, mostly against three oxides, and 36 of 47 n-type ones, and in wide gaps the limits can be too hopeful by 0.7 eV or more."}, "notes": ["The limits are from vacancies of Mg, C and N; the vacancy of a whole CN₂ ion; interstitial Mg, C and N; the antisites N on Mg, N on C, Mg on N and C on N. Net charges are in brackets, with any spin. With its electrons paired, each is taken at its usual charges, or, if it has none, at growing charges of both signs, up to one that is too great for it, and beyond 4 only as far as its ions' full charges lead. Unpaired electrons are tried where one of those states has a level for them. A listed state needn't be the defect's stable one anywhere in the gap, and at a high charge may include carriers that the host traps beside it. No molecular ion was calculated as an interstitial. The supercell has 72 atoms, and its images lie 9.8 Å apart. There, at one mean-value k-point, away from Γ, VASP relaxed 66 defect structures with PBEsol, and then, with r²SCAN, each defect's best at each charge that it held. A relaxation stops, often at its first step in the second functional, once it is predicted to gain under 4 meV more in the first or 8 meV in the second, and that gain is counted. One that runs out of steps may have up to 50 meV left. The size correction (after Kumagai and Oba) uses a static permittivity of 6.0 to 12.1 by axis.", "A limit is the Fermi level at which the first of these native defects costs nothing, and says nothing of whether a dopant dissolves or is shallow.", "The remaining notes are on the crystal's structure and ground state.", "The gap in r²SCAN is typically 20 to 30% too narrow, by our tests."], "caution": "Some of these results are doubtful; see the notes after them.", "structure": {"cell": {"a": 3.263, "c": 9.421}, "sites": [["Mg", "2a", 0, 0, 0], ["C", "2c", "1/3", "2/3", 0.25], ["N", "4f", "1/3", "2/3", 0.1202]], "relaxed_in": "r²SCAN", "starting_structure": "a calculated one from the Alexandria database"}, "values": {"host_band_gap_eV": 4.97, "p_type_limit_above_valence_band_eV": 1.23, "n_type_limit_below_conduction_band_eV": 0.69, "growth_for_these_limits": "the best for each doping", "are_only_lower_bounds": true}, "ground_state": {"method": "r²SCAN", "program": "our DFT code", "energy_above_hull_meV_per_atom": 0, "magnetic_order": "none"}, "notes_on_the_results": {"notes": ["Aligned by the mean electrostatic potential, HSE06's valence-band top lies 0.53 eV below r²SCAN's, and its conduction-band bottom 0.26 eV above r²SCAN's, whose gap is 4.18 eV with the supercell's settings. The chemical potentials are bounded by the crystal's competing phases, calculated in our DFT code with r²SCAN at 0 K, and by N₂ at 1000 K and 1 bar, with free energies from CODATA and the NIST-JANAF tables. Any lower form of its own formula is ignored.", "p-type limit: 1.23 eV, counted from the valence-band top into the gap. With the Fermi level there, the CN₂ vacancy (2+) costs nothing. This is in the growth that favours p-type doping most, with chemical potentials, counted from the elements at 0 K, of −0.95 eV for Mg, 0.00 eV for C and −1.03 eV for N, in equilibrium with elemental C and N₂ gas at 1000 K and 1 bar.", "In that growth, with the Fermi level at the valence-band top, the formation energies, in the order in which the donors would pin it, are −2.46 eV for the CN₂ vacancy (2+), −0.97 eV for the N vacancy (+), −0.56 eV for interstitial Mg (2+), −0.49 eV for Mg on N (3+), 0.11 eV for the CN₂ vacancy (+, spin 1/2), 0.85 eV for Mg on N (2+, spin 1/2), 4.02 eV for interstitial C (4+), 1.39 eV for N on C (+), 1.50 eV for interstitial Mg (+, spin 1/2), 5.00 eV for interstitial C (3+, spin 1/2), 10.16 eV for N on Mg (3+, spin 1), 3.78 eV for Mg on N (+), 9.46 eV for N on Mg (2+, spin 1/2), 4.82 eV for interstitial N (+) and 8.66 eV for N on Mg (+). Where a defect costs more at a greater charge, by these energies it never takes that charge with the Fermi level in the gap. Around the CN₂ vacancy (2+), its 6 nearest Mg (at first 3.02 Å away) move about 0.2 Å outwards, and its 6 nearest C (at first 3.26 Å away) move about 0.05 Å inwards, counted from where the ion's middle was.", "n-type limit: 0.69 eV, counted from the conduction-band bottom into the gap. With the Fermi level there, the Mg vacancy (2−) costs nothing. This is in the growth that favours n-type doping most, with chemical potentials, counted from the elements at 0 K, of −0.80 eV for Mg, 0.00 eV for C and −1.11 eV for N, in equilibrium with elemental C and solid Mg₃N₂ from the Materials Project.", "In that growth, with the Fermi level at the conduction-band bottom, the formation energies, in the order in which the acceptors would pin it, are −1.39 eV for the Mg vacancy (2−), −0.33 eV for C on N (−), 1.24 eV for interstitial N (3−), 2.37 eV for the N vacancy (3−), 2.93 eV for the C vacancy (3−, spin 1/2), 3.97 eV for the C vacancy (4−), 2.04 eV for interstitial N (2−, spin 1/2), 2.07 eV for the N vacancy (2−, spin 1/2), 4.34 eV for N on Mg (4−, spin 1/2), 3.36 eV for N on Mg (3−), 4.87 eV for Mg on N (4−, spin 1/2), 6.20 eV for N on Mg (5−), 4.82 eV for Mg on N (3−), 3.99 eV for Mg on N (2−, spin 1/2), 4.17 eV for N on Mg (2−, spin 1/2), 2.41 eV for the N vacancy (−), 2.87 eV for the Mg vacancy (−, spin 1/2), 2.97 eV for interstitial N (−), 5.26 eV for N on Mg (−) and 6.71 eV for Mg on N (−). Where a defect costs more at a greater charge, by these energies it never takes that charge with the Fermi level in the gap. For a lower form of N on Mg (5−) there is only a rough estimate from PBEsol, by which it would pin the Fermi level later. Around the Mg vacancy (2−), its 6 nearest N (at first 2.20 Å away) move about 0.25 Å outwards.", "HSE06 often falls short in a gap this wide. DD-RSH-CAM, a hybrid whose exact exchange follows the crystal's screening in r²SCAN, puts the band edges 6.6 eV apart, by our DFT code and without spin–orbit coupling. With its edges in place of HSE06's, the same defects would give a p-type limit of 2.15 eV and an n-type limit of 1.42 eV. In our tests on four oxides and nitrides, published n-type limits lay within about 0.2 eV of DD-RSH-CAM's, and three p-type ones between the two hybrids'.", "The N vacancy (3+), the N vacancy (2+), interstitial N (3+), interstitial N (2+), Mg on N (5+) and Mg on N (4+) are left out, since each doesn't hold that charge here, and takes electrons from the valence band or from distant atoms. Whether a defect holds a charge was tested only in PBEsol or r²SCAN, so a state that is left out might be held with the Fermi level between r²SCAN's band edge and HSE06's. A hole or an electron in a wide orbital that is made of a band's own states is taken to move with that band's edge from r²SCAN to HSE06. The formation energies above include that change, which is 0.53 eV for N on Mg (3+, spin 1), 0.53 eV for N on Mg (2+, spin 1/2) and 0.53 eV for the Mg vacancy (−, spin 1/2).", "A self-trapped electron in the perfect crystal, which isn't counted here, costs nothing with the Fermi level 0.70 eV below the conduction-band bottom, so by this method it pins the Fermi level there first.", "Another form of this crystal is 1 meV per atom lower, so this one may be unstable to a distortion that this supercell can't hold."]}, "run_times": {"this_property": ["Our DFT code, r²SCAN single point (8 atoms, 147 k-points): 5 s on 4 vCPUs (AMD EPYC).", "Our DFT code, HSE06 single point (8 atoms, 72 k-points): 5 s on 16 vCPUs (Intel Xeon).", "Our DFT code, r²SCAN single point with band energies (8 atoms, 243 k-points, bands at 4 k-points): 3 s on 4 vCPUs (AMD EPYC).", "Our DFT code, r²SCAN DFPT Γ-point phonons, permittivity and Born charges with their ground state (8 atoms, 147 k-points, further k-points of its own for the field's response): 25 s on 4 vCPUs (AMD EPYC).", "pydefect, finite-size charge corrections, 102 runs: 2 to 5 s each on 4 vCPUs (AMD EPYC), summing to 4.4 min.", "Our DFT code, r²SCAN DFPT permittivity and Born charges with their ground state (8 atoms, 147 k-points, further k-points of its own for the field's response): 14 s on 4 vCPUs (AMD EPYC).", "Our DFT code, RPA@r²SCAN dielectric matrix at one q-point with its ground state (8 atoms, 9 k-points, 780 empty bands, 150 eV screening cutoff): 7 s on 4 vCPUs (AMD EPYC).", "Our DFT code, DD-RSH-CAM single point (8 atoms, 72 k-points): 10 s on 16 vCPUs (AMD EPYC).", "Its runs, timed or not, include those on the perfect crystal, and any on an element, but not those behind its hull of competing phases."]}}